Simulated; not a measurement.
{"formula": "Li8TaNb7O24", "space_group": "R3", "property": "orbital make-up of the electronic states", "method": {"name": "r²SCAN, with Löwdin's projections of the states", "program": "our DFT code", "known_error": "In our tests on 61 crystals, our DFT code and VASP agreed within 0.05 eV on a centre and 1 point on a share nine times in ten, but another choice of orbitals often changes a share by 10 to 60% of itself, and typically moves a centre by 0.1 eV, or by 0.3 for an early metal's d and 0.7 for a metal's p."}, "notes": ["Our DFT code projects the states on free atoms' orbitals, made orthogonal by Löwdin's method, and our own script averages over energy, so counts and shares are approximate.", "A shell's centre is the mean energy of the middle 80% of its filled states, over all its element's atoms, and its marks are the means around their 10% and 90% points. Its count includes its share of the bonds, so a formally empty shell has one too.", "What a shell has below the lowest energy that is counted, as in the 2s bands of N, O and F, is left out, so its count can be short.", "Energies are from the valence-band top, and states are counted down to −12 eV. A shell may have gaps between its marks, so its centre is a mean and needn't be a level. Weight in a distant band can pull a mark far out, and the centre too.", "The shares of the highest filled and the lowest empty state are means over any states that are degenerate with them. Those within 0.3 eV can differ, since a flatter band nearby can outweigh that state.", "The rest of the states lies in shells that aren't named, such as most elements' outer s, or in no orbital, as between the atoms. Most metals' empty p shells aren't projected on, so their neighbours' counts and shares take in part of that weight.", "These states are calculated without spin–orbit coupling, which would split Ta 5d.", "The remaining notes are on the crystal's structure and ground state.", "In a wide-gap oxide of Ti, V, Nb, Ta, Mo or W, the gap in r²SCAN is typically 0 to 15% below the measured edge of absorption, by our tests."], "structure": {"cell": {"a": 10.274, "c": 13.874}, "sites": [["Li", "3a", 0, 0, 0], ["Li", "3a", 0, 0, 0.4978], ["Li", "9b", 0.0001, 0.4999, 0.4984], ["Li", "9b", 0.1666, 0.8326, 0.3323], ["Ta", "3a", 0, 0, 0.7836], ["Nb", "3a", 0, 0, 0.2802], ["Nb", "9b", 0.0021, 0.5017, 0.281], ["Nb", "9b", 0.1666, 0.8334, 0.1135], ["O", "9b", 0.0222, 0.1717, 0.2171], ["O", "9b", 0.022, 0.3508, 0.7168], ["O", "9b", 0.0225, 0.6721, 0.2174], ["O", "9b", 0.0237, 0.8515, 0.7173], ["O", "9b", 0.1494, 0.4777, 0.217], ["O", "9b", 0.1497, 0.6719, 0.7173], ["O", "9b", 0.1616, 0.0185, 0.8834], ["O", "9b", 0.1615, 0.1445, 0.3839]], "relaxed_in": "r²SCAN", "starting_structure": "an ordered model of a disordered alloy, made by putting other elements into a structure from the Materials Project or the Crystallography Open Database and relaxing it with the learned potential PET-OMat"}, "values": {"filled_shells": {"Ta 5d": {"electrons_per_atom": 2.3, "centre_eV": -3.26, "lower_mark_eV": -4.5, "upper_mark_eV": -1.3}, "Nb 4d": {"electrons_per_atom": 2.5, "centre_eV": -3.28, "lower_mark_eV": -4.5, "upper_mark_eV": -1.3}, "O 2p": {"electrons_per_atom": 4.9, "centre_eV": -1.85, "lower_mark_eV": -4.1, "upper_mark_eV": -0.3}}, "shares_within_0.3_eV_of_the_valence_band_top_percent": {"O 2p": 97, "Nb 4d": 1, "the rest": 2}, "shares_within_0.3_eV_of_the_conduction_band_bottom_percent": {"Nb 4d": 77, "O 2p": 15, "Ta 5d": 4, "the rest": 4}, "shares_of_the_highest_filled_state_percent": {"O 2p": 98, "the rest": 1}, "shares_of_the_lowest_empty_state_percent": {"Nb 4d": 81, "O 2p": 12, "Ta 5d": 2, "the rest": 5}}, "ground_state": {"method": "r²SCAN", "program": "our DFT code", "energy_above_hull_meV_per_atom": 0, "magnetic_order": "none"}, "run_times": {"this_property": ["Our DFT code, r²SCAN single point with density of states (40 atoms, 4×4×4 k-mesh, 8×8×8 k-mesh for the density of states): 3.7 min on 16 vCPUs (Intel Xeon)."]}}